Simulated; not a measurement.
{"formula": "K5BaNbP4", "space_group": "Cc", "property": "relaxed structure and formation energy", "method": {"name": "r²SCAN+rVV10", "program": "dft"}, "notes": ["A learned potential took the relaxation's first steps, and DFT finished it. No distortion of lower symmetry was looked for, except any that an order of spins or orbitals brings, so the crystal may be unstable against one.", "The hull is built from a list of measured and predicted phases of these elements, in the same method. Most of those were relaxed by a learned potential and then loosely by DFT, which in a few left the potential's cell as it was.", "In our tests the cohesive energies of 22 transition metals missed by 0.4 eV per atom on average, and a compound carries its elements' errors in proportion.", "A label such as K1 counts that element's sites, in the structure's order.", "Our list of phases has no other structure of this formula, so none was compared.", "The gap in r²SCAN+rVV10 is typically 20 to 30% too narrow, by our tests."], "structure": {"cell": {"a": 10.098, "b": 17.584, "c": 7.905, "beta": 91.39}, "sites": [["K", "4a", 0, 0.0294, 0], ["K", "4a", 0.0076, 0.3616, 0.3249], ["K", "4a", 0.228, 0.4298, 0.7955], ["K", "4a", 0.2899, 0.0693, 0.338], ["K", "4a", 0.2964, 0.266, 0.5007], ["Ba", "4a", 0.2029, 0.2344, 0.0084], ["Nb", "4a", 0.0048, 0.1669, 0.6085], ["P", "4a", 0.0014, 0.2971, 0.7114], ["P", "4a", 0.0092, 0.1714, 0.3045], ["P", "4a", 0.1991, 0.1041, 0.7205], ["P", "4a", 0.3043, 0.396, 0.1913]], "relaxed_in": "r²SCAN+rVV10", "before_relaxation": {"source": "a guess, made by putting other elements into another crystal's structure, and relaxing or resizing it with learned potentials", "space_group": "Cc", "cell": {"a": 10.178, "b": 17.769, "c": 7.926, "beta": 91.37}, "sites": [["K", "4a", 0, 0.0302, 0], ["K", "4a", 0.007, 0.3605, 0.3255], ["K", "4a", 0.2265, 0.4301, 0.7976], ["K", "4a", 0.2894, 0.0698, 0.3409], ["K", "4a", 0.2979, 0.2665, 0.5012], ["Ba", "4a", 0.2026, 0.2341, 0.0065], ["Nb", "4a", 0.0053, 0.1666, 0.6064], ["P", "4a", 0.0014, 0.2952, 0.7106], ["P", "4a", 0.0094, 0.1709, 0.3026], ["P", "4a", 0.1974, 0.1045, 0.7214], ["P", "4a", 0.3059, 0.3949, 0.1896]]}}, "values": {"formation_energy_eV_per_atom": -0.772, "energy_above_hull_meV_per_atom": 0, "cohesive_energy_eV_per_atom": 3.3, "band_gap_eV": 1.37, "gap_is_direct": false, "least_direct_gap_eV": 1.45, "density_g_per_cm3": 2.6, "volume_Å3_per_atom": 31.89, "magnetic_order": "none", "dimensions_of_bonding": 3, "is_polar": true, "nearest_neighbours_Å": {"Nb–P": 2.4, "Ba–P": 3.23, "K–P": 3.24}, "neighbours": {"K1": "6 P at 3.30 to 3.86 Å, 1 Nb at 3.56 Å and 3 K (1 at 3.61, 1 at 3.66 and 1 at 3.72 Å)", "K2 and K3": "4 P at 3.26 to 3.35 Å [KP₄, with angles of 72 to 141°]", "K4": "4 P at 3.24 to 3.36 Å [KP₄, with angles of 73 to 138°]", "K5": "6 P at 3.31 to 3.66 Å, 1 Nb at 3.54 Å and 3 K (1 at 3.61, 1 at 3.69 and 1 at 3.78 Å)", "Ba": "6 P (5 at 3.23 to 3.42 and 1 at 3.89 Å), 2 Nb at 3.58 and 3.89 Å and 7 K at 3.83 to 4.15 Å", "Nb": "4 P (1 at 2.40, 2 at 2.41 and 1 at 2.43 Å) [NbP₄ tetrahedron]", "P1": "1 Nb at 2.43 Å, 2 Ba at 3.26 and 3.42 Å and 5 K at 3.26 to 3.49 Å", "P2": "1 Nb at 2.41 Å, 2 Ba at 3.28 and 3.89 Å and 7 K at 3.35 to 3.86 Å", "P3 and P4": "1 Nb at 2.40 to 2.41 Å, 1 Ba at 3.23 to 3.34 Å and 6 K at 3.24 to 3.52 Å"}, "lowest_mixture_of_other_formulas": [{"formula": "K7NbP4", "space_group": "Pmn2_1", "share_of_atoms": 0.779, "formation_energy_eV_per_atom": -0.594, "structure_is_by_analogy": true}, {"formula": "Ba5P4", "space_group": "Cmce", "share_of_atoms": 0.146, "formation_energy_eV_per_atom": -1.291, "structure_is_from": "the Materials Project"}, {"formula": "NbP", "space_group": "I4_1md", "share_of_atoms": 0.052, "formation_energy_eV_per_atom": -1.126, "structure_is_from": "the Materials Project"}, {"formula": "Ba3P4", "space_group": "Fdd2", "share_of_atoms": 0.023, "formation_energy_eV_per_atom": -1.186, "structure_is_from": "the Materials Project"}], "energy_above_that_mixture_meV_per_atom": -35}, "notes_on_the_results": {"notes": ["Through its 6 P, Ba shares a face with 1 Nb, an edge with 1 Nb, and corners with 4 Ba (Ba–P–Ba 130 to 144°) and 1 Nb. Through its 4 P, Nb shares a face with 1 Ba, an edge with 1 Ba, and a corner with 1 Ba. That count leaves out K.", "The formation energy is relative to bcc K, bcc Ba, bcc Nb and black P (measured enthalpies usually start from red P or else from white P, which lies higher).", "The relaxed crystal is itself among the listed phases, one built by analogy with a form of K₅BaNbAs₄.", "No moments survive from a start with parallel spins.", "The band gap is indirect, from Γ to the zone-boundary point k = (0, 1, 0). The least direct gap lies at the zone-boundary point k = (0, 1, 0). Here k is in the reciprocal axes of the conventional cell."], "on_the_method": {"known_error": "On compounds with a large volume per atom in our tests, it missed measured formation enthalpies by 0.06 eV per atom and volumes by 1.7% on average. Its competing phases and elements may have used any of our builds. Put on one zero, their energies agreed within 0.13 meV per atom in nine of ten, but about one magnetic run in fifty ended in another state."}}, "run_times": {"relaxation_and_ground_state": ["The learned potential PET-MAD, first guess at the structure, which DFT may not use (22 atoms): 8 s on 4 vCPUs (AMD EPYC).", "r²SCAN+rVV10 single point, 2 runs (22 atoms): 27 s (64 k-points) and 30 s (16 k-points, spin-polarised) on 16 vCPUs (Intel Xeon).", "r²SCAN+rVV10 relaxation (22 atoms, 16 k-points, 5 steps): 42 s on 16 vCPUs (Intel Xeon).", "r²SCAN+rVV10 single point with band energies, 2 runs (22 atoms, 16 k-points): 15 s (bands at 11 k-points) and 42 s (bands at 46 k-points) on 16 vCPUs (Intel Xeon).", "Together these used 42 vCPU-minutes."]}}